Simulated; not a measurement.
{"formula": "SrGe", "space_group": "Cmcm", "property": "shifts of the vibrations at Γ with pressure", "method": {"name": "harmonic modes at Γ, from force constants by perturbation theory in r²SCAN, in cells with 2% less and more volume, with the shape and atoms relaxed", "program": "The DFT code, with our own scripts for the modes and their slopes", "known_error": "In our only test on a metal, Sb, the slope was nearly twice the measured one, while in 14 insulators without moments, half of 62 measured slopes, all under 10 cm⁻¹ per GPa, were met within 0.4."}, "notes": ["A Grüneisen parameter is −d ln ν/d ln V, and a slope is that times the frequency over the bulk modulus, both at zero pressure and 0 K.", "In our tests, two codes' Grüneisen parameters differed by up to 0.15 for lines above 170 cm⁻¹, and mostly by up to 0.4 for those from 90 to 150, and none under 90 was compared. For a line near 90 cm⁻¹ that pressure softens fast, they were −5.9 and −4.4.", "In our tests on 20 non-magnetic metals in r²SCAN, 1.5 times the k-points along each axis changed the highest line's Grüneisen parameter by 3% or less in 18, and by 10 and 14% in the other two.", "The k-points can move a metal's low modes far: in our tests a denser mesh raised one by half in one metal, and made a large imaginary one real in another."], "caution": "Some of these results are doubtful; see the notes after them.", "values": {"highest_mode_slope_cm-1_per_GPa": 7.4, "highest_mode_gruneisen_parameter": 1.58, "least_gruneisen_parameter_of_modes_from_50_cm-1": 0.8, "modes": [{"frequency_cm-1": 87, "symmetry": "B1g", "allowed_in": "Raman", "gruneisen_parameter": 1.1, "slope_cm-1_per_GPa": 2.3, "kinetic_energy_and_motion": "Ge 59%, Sr 41%"}, {"frequency_cm-1": 104, "symmetry": "B3g", "allowed_in": "Raman", "gruneisen_parameter": 0.8, "slope_cm-1_per_GPa": 2.0, "kinetic_energy_and_motion": "Sr 93%"}, {"frequency_cm-1": 120, "symmetry": "B2u", "allowed_in": "infrared", "gruneisen_parameter": 2.2, "slope_cm-1_per_GPa": 6.1, "kinetic_energy_and_motion": "Ge 55%, Sr 45%"}, {"frequency_cm-1": 124, "symmetry": "B1u", "allowed_in": "infrared", "gruneisen_parameter": 1.5, "slope_cm-1_per_GPa": 4.4, "kinetic_energy_and_motion": "Ge 55%, Sr 45%"}, {"frequency_cm-1": 127, "symmetry": "Ag", "allowed_in": "Raman", "gruneisen_parameter": 1.2, "slope_cm-1_per_GPa": 3.5, "kinetic_energy_and_motion": "Sr 98%"}, {"frequency_cm-1": 138, "symmetry": "B1g", "allowed_in": "Raman", "gruneisen_parameter": 1.4, "slope_cm-1_per_GPa": 4.6, "kinetic_energy_and_motion": "Sr 59%, Ge 41%"}, {"frequency_cm-1": 144, "symmetry": "B3u", "allowed_in": "infrared", "gruneisen_parameter": 1.5, "slope_cm-1_per_GPa": 5.1, "kinetic_energy_and_motion": "Ge 55%, Sr 45%"}, {"frequency_cm-1": 187, "symmetry": "B3g", "allowed_in": "Raman", "gruneisen_parameter": 1.63, "slope_cm-1_per_GPa": 7.2, "kinetic_energy_and_motion": "Ge 93%; stretches Ge–Ge"}, {"frequency_cm-1": 197, "symmetry": "Ag", "allowed_in": "Raman", "gruneisen_parameter": 1.58, "slope_cm-1_per_GPa": 7.4, "kinetic_energy_and_motion": "Ge 98%; stretches Ge–Ge"}], "bulk_modulus_GPa": 42, "percent_change_of_axes_for_1_percent_of_volume": {"a": 0.28, "b": 0.38, "c": 0.34}}, "structure": {"cell": {"a": 4.829, "b": 11.385, "c": 4.19}, "sites": [["Sr", "4c", 0, 0.1364, 0.25], ["Ge", "4c", 0, 0.4297, 0.25]], "relaxed_in": "r²SCAN", "starting_structure": "a measured one from the Crystallography Open Database"}, "ground_state": {"method": "r²SCAN", "program": "dft", "energy_above_hull_meV_per_atom": 0, "magnetic_order": "none"}, "notes_on_the_results": {"notes": ["If it's really a metal, free electrons largely hide the infrared lines.", "A separate calculation of its harmonic spectrum, by frozen waves, found no imaginary mode at its own wavevectors.", "The remaining notes are on the crystal's structure and ground state.", "Learned potentials relaxed some other structures of this formula and put them higher, and DFT didn't calculate them, so one may still be lower."]}, "run_times": {"this_property": ["r²SCAN relaxation in a fixed cell, 8 runs (4 atoms, 1,920 k-points): from 11 s (1 step) to 19 s (4 steps) on 16 vCPUs (AMD EPYC), summing to 2.0 min.", "r²SCAN DFPT Γ-point phonons with their ground state, 3 runs (4 atoms, 1,760 k-points): 3.4 to 3.6 min each on 16 vCPUs (AMD EPYC), summing to 10 min.", "Together these used 3.3 vCPU-hours."]}}